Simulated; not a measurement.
{"formula": "Sc6AsP2Te3", "space_group": "C2/m", "property": "relaxed structure and formation energy", "method": {"name": "r²SCAN", "program": "dft", "known_error": "On compounds other than oxides and halides in our tests, it missed measured formation enthalpies by 0.06 eV per atom and volumes by 1.6% on average. Its competing phases and elements may have used any of our builds. Put on one zero, their energies agreed within 0.13 meV per atom in nine of ten, but about one magnetic run in fifty ended in another state."}, "notes": ["A learned potential took the relaxation's first steps, and DFT finished it. No distortion of lower symmetry was looked for, except any that an order of spins or orbitals brings, so the crystal may be unstable against one.", "The values with spin–orbit coupling rest on a further run, with no atom moved. All the others leave it out.", "The hull is built from a list of measured and predicted phases of these elements, in the same method. Most of those were relaxed by a learned potential and then loosely by DFT, which in a few left the potential's cell as it was.", "In our tests the cohesive energies of 22 transition metals missed by 0.4 eV per atom on average, and a compound carries its elements' errors in proportion.", "The states at the Fermi level are averaged over about 0.1 eV.", "A label such as Sc1 counts that element's sites, in the structure's order.", "The formation energy is relative to hcp Sc (ferromagnetic in r²SCAN, unlike the real metal; the moments lower that metal by about 40 meV per Sc atom), black As (not its usual form), black P (measured enthalpies usually start from red P or else from white P, which lies higher) and trigonal Te.", "Our list of phases has no other structure of this formula, so none was compared."], "structure": {"cell": {"a": 6.804, "b": 11.791, "c": 7.031, "beta": 108.79}, "sites": [["Sc", "4i", 0.2714, 0, 0.7923], ["Sc", "8j", 0.2399, 0.1703, 0.2088], ["As", "2a", 0, 0, 0], ["P", "4g", 0, 0.3331, 0], ["Te", "2d", 0, 0.5, 0.5], ["Te", "4h", 0, 0.1649, 0.5]], "relaxed_in": "r²SCAN", "before_relaxation": {"source": "a calculated one from the Alexandria database", "space_group": "C2/m", "cell": {"a": 6.804, "b": 11.782, "c": 7.048, "beta": 108.78}, "sites": [["Sc", "4i", 0.2724, 0, 0.7931], ["Sc", "8j", 0.2403, 0.1706, 0.2085], ["As", "2a", 0, 0, 0], ["P", "4g", 0, 0.333, 0], ["Te", "2d", 0, 0.5, 0.5], ["Te", "4h", 0, 0.1644, 0.5]]}}, "values": {"formation_energy_eV_per_atom": -1.555, "energy_above_hull_meV_per_atom": 37, "cohesive_energy_eV_per_atom": 4.94, "band_gap_eV": 0.0, "states_at_fermi_level_per_eV_per_atom": 0.46, "unenhanced_sommerfeld_coefficient_mJ_per_K2_per_mol_of_atoms": 1.09, "density_g_per_cm3": 4.91, "volume_Å3_per_atom": 22.25, "magnetic_order": "none", "formation_energy_with_spin_orbit_eV_per_atom": -1.551, "band_gap_with_spin_orbit_eV": 0.0, "states_at_fermi_level_with_spin_orbit_per_eV_per_atom": 0.46, "dimensions_of_bonding": 3, "is_polar": false, "nearest_neighbours_Å": {"Sc–P": 2.64, "Sc–As": 2.7, "Sc–Te": 2.95}, "neighbours": {"Sc1": "2 P at 2.64 Å, 1 As at 2.70 Å, 3 Te (1 at 2.95 and 2 at 3.00 Å) and 3 Sc (1 at 3.51 and 2 at 3.61 Å) [ScP₂AsTe₃ octahedron, angles 81 to 96°]", "Sc2": "2 P at 2.64 Å, 1 As at 2.70 Å, 3 Te (1 at 2.96 and 2 at 3.00 Å) and 3 Sc (1 at 3.53, 1 at 3.61 and 1 at 3.62 Å) [ScP₂AsTe₃ octahedron, angles 81 to 96°]", "As": "6 Sc at 2.70 Å", "P": "6 Sc at 2.64 Å", "Te1": "6 Sc (2 at 2.95 and 4 at 3.00 Å)", "Te2": "6 Sc (2 at 2.96 and 4 at 3.00 Å)"}, "lowest_mixture_of_other_formulas": [{"formula": "Sc2PTe", "space_group": "P6_3/mmc", "share_of_atoms": 0.667, "formation_energy_eV_per_atom": -1.615, "structure_is_by_analogy": true}, {"formula": "Sc2AsTe", "space_group": "P6_3/mmc", "share_of_atoms": 0.333, "formation_energy_eV_per_atom": -1.547, "structure_is_by_analogy": true}], "energy_above_that_mixture_meV_per_atom": 37}, "notes_on_the_results": {"notes": ["Through its 1 As, 2 P and 3 Te, each Sc shares edges with 12 Sc, and corners with 6 Sc (Sc–P/As/Te–Sc 178 to 180°).", "No lower state came from starting with parallel spins."]}, "run_times": {"relaxation_and_ground_state": ["The learned potential PET-MAD, first guess at the structure, which DFT may not use (12 atoms): 13 s on 4 vCPUs (AMD EPYC).", "r²SCAN single point, 2 runs (12 atoms): 17 s (5×5×5 k-mesh, light settings) and 19 s (32 k-points, spin-polarised) on 4 vCPUs (AMD EPYC).", "r²SCAN single point, 3 runs (12 atoms): from 11 s (5×5×5 k-mesh, spin-polarised, light settings) to 15 s (360 k-points) on 16 vCPUs (AMD EPYC), summing to 37 s.", "r²SCAN relaxation (12 atoms, 160 k-points, 4 steps): 14 s on 16 vCPUs (AMD EPYC).", "r²SCAN single point with band energies (12 atoms, 192 k-points, bands at 272 k-points): 20 s on 16 vCPUs (AMD EPYC).", "r²SCAN single point with density of states (12 atoms, 80 k-points, 640-point k-mesh for the density of states): 13 s on 16 vCPUs (AMD EPYC).", "r²SCAN+SOC single point with density of states (12 atoms, 80 k-points, 640-point k-mesh for the density of states): 45 s on 16 vCPUs (AMD EPYC).", "Together these used 38 vCPU-minutes."]}}